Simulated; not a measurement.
{"formula": "Rh2ZnIn2", "space_group": "P4/mbm", "property": "relaxed structure and formation energy", "method": {"name": "r²SCAN", "program": "dft", "known_error": "On alloys and other crystals with few anions or none in our tests, it missed measured formation enthalpies by 0.05 eV per atom and volumes by 1.5% on average. Its competing phases and elements may have used any of our builds. Put on one zero, their energies agreed within 0.13 meV per atom in nine of ten, but about one magnetic run in fifty ended in another state."}, "notes": ["A learned potential took the relaxation's first steps, and DFT finished it. No distortion of lower symmetry was looked for, except any that an order of spins or orbitals brings, so the crystal may be unstable against one.", "The hull is built from a list of measured and predicted phases of these elements, in the same method. Most of those were relaxed by a learned potential and then loosely by DFT, which in a few left the potential's cell as it was.", "In our tests the cohesive energies of 22 transition metals missed by 0.4 eV per atom on average, and a compound carries its elements' errors in proportion.", "The states at the Fermi level are averaged over about 0.1 eV.", "The formation energy is relative to fcc Rh, hcp Zn and tetragonal In.", "Our list of phases has no other structure of this formula, so none was compared."], "values": {"formation_energy_eV_per_atom": -0.439, "energy_above_hull_meV_per_atom": 40, "cohesive_energy_eV_per_atom": 3.87, "band_gap_eV": 0.0, "states_at_fermi_level_per_eV_per_atom": 0.42, "unenhanced_sommerfeld_coefficient_mJ_per_K2_per_mol_of_atoms": 1.0, "density_g_per_cm3": 9.67, "volume_Å3_per_atom": 17.2, "magnetic_order": "none", "dimensions_of_bonding": 3, "is_polar": false, "nearest_neighbours_Å": {"Rh–Zn": 2.5, "Rh–In": 2.68}, "neighbours": {"Rh": "2 Zn at 2.50 Å, 6 In (2 at 2.68 and 4 at 2.85 Å) and 1 Rh at 2.74 Å", "Zn": "4 Rh at 2.50 Å and 8 In at 3.18 Å [distorted cuboctahedron]", "In": "6 Rh (2 at 2.68 and 4 at 2.85 Å), 1 In at 2.96 Å and 4 Zn at 3.18 Å"}, "lowest_mixture_of_other_formulas": [{"formula": "Rh5In6", "space_group": "P-3m1", "share_of_atoms": 0.686, "formation_energy_eV_per_atom": -0.512, "structure_is_from": "our own calculations"}, {"formula": "Rh2Zn5", "space_group": "Pbam", "share_of_atoms": 0.273, "formation_energy_eV_per_atom": -0.411, "structure_is_by_analogy": true}, {"formula": "Rh2ZnIn5", "space_group": "P4_2/m", "share_of_atoms": 0.042, "formation_energy_eV_per_atom": -0.394, "structure_is_by_analogy": true}], "energy_above_that_mixture_meV_per_atom": 40}, "structure": {"cell": {"a": 6.54, "c": 4.022}, "sites": [["Rh", "4g", 0.1479, 0.6479, 0], ["Zn", "2a", 0, 0, 0], ["In", "4h", 0.34, 0.84, 0.5]], "relaxed_in": "r²SCAN", "before_relaxation": {"source": "a calculated one from the Alexandria database", "space_group": "P4/mbm", "cell": {"a": 6.618, "c": 4.051}, "sites": [["Rh", "4g", 0.1477, 0.6477, 0], ["Zn", "2a", 0, 0, 0], ["In", "4h", 0.34, 0.84, 0.5]]}}, "notes_on_the_results": {"notes": ["No lower state came from starting with parallel spins."]}, "run_times": {"relaxation_and_ground_state": ["The learned potential PET-MAD, first guess at the structure, which DFT may not use (10 atoms): 15 s on 4 vCPUs (AMD EPYC).", "r²SCAN single point, 5 runs (10 atoms): from 11 s (180 k-points, light settings) to 22 s (504 k-points) on 4 vCPUs (Intel Xeon), summing to 84 s.", "r²SCAN relaxation (10 atoms, 216 k-points, 7 steps): 32 s on 4 vCPUs (Intel Xeon).", "r²SCAN relaxation (10 atoms, 504 k-points, 4 steps): 6 s on 16 vCPUs (AMD EPYC).", "r²SCAN single point with band energies (10 atoms, 250 k-points, bands at 128 k-points): 8 s on 16 vCPUs (AMD EPYC).", "Together these used 12 vCPU-minutes."]}}